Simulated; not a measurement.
{"formula": "InAl2Sb3", "space_group": "Cc", "property": "Pockels effect", "method": {"name": "r²SCAN perturbation theory for χ⁽²⁾, the Raman tensors and the Born charges, and r²SCAN+rVV10 finite displacements for the vibrations at Γ, in a clamped cell at 0 K and at low optical frequency", "program": "The DFT code, with our own scripts for combining those by Veithen, Gonze and Ghosez's formula", "known_error": "In our tests on three crystals whose gaps in r²SCAN are under 1.5 eV, CdSe's r was 0.9 times the measured one, GaAs's 1.4 times, and CuCl's had the wrong sign."}, "notes": ["r is in Voigt's notation, with x along a, y along b and z normal to both. Symmetry gives the entries that aren't listed, and all change sign in the inverted crystal.", "Each largest value is over all polarisations of the light and directions of the field. The field's sense, which isn't given, is the one that makes r positive, and its parts' signs follow that.", "A field E changes the refractive index n by −n³rE/2.", "The electrons' and the ions' parts are given for the six largest entries only.", "The values leave out spin–orbit coupling.", "The remaining notes are on the crystal's structure and ground state.", "The gap in r²SCAN+rVV10 is typically 20 to 30% too narrow, by our tests.", "With spin–orbit coupling a gap in r²SCAN+rVV10 is usually too narrow, so it needn't be nearer the real one than the gap without."], "values": {"largest_r_pm_per_V": 3.35, "largest_n3r_pm_per_V": 127, "largest_n3r_over_the_permittivity_along_the_field_pm_per_V": 9.88, "of_the_largest_r": {"light_polarised": "at θ = 2° from z and φ = 0° from x", "field": "at θ = 2° from z and φ = 180° from x", "electrons_part_pm_per_V": 3.99, "ions_part_pm_per_V": -0.63, "clamped_permittivity_along_the_field": 12.9, "vibrations_that_give_most": [{"frequency_cm-1": 179, "part_pm_per_V": -0.32, "kinetic_energy": "55% on Sb and 45% on In"}, {"frequency_cm-1": 309, "part_pm_per_V": -0.31, "kinetic_energy": "85% on Al and 15% on Sb"}, {"frequency_cm-1": 59, "part_pm_per_V": 0.17, "kinetic_energy": "67% on Sb, 23% on In and 10% on Al"}]}, "r_pm_per_V": {"r33": -3.35, "r21": -2.35, "r62": -2.29, "r11": 2.2, "r23": 1.64, "r42": 1.6, "r51": 1.6, "r13": 1.56, "r53": -0.1, "r31": 0.01}, "electrons_parts_pm_per_V": {"r33": -3.99, "r21": -2.78, "r62": -2.79, "r11": 2.73, "r23": 1.95, "r42": 1.97}, "ions_parts_pm_per_V": {"r33": 0.64, "r21": 0.43, "r62": 0.5, "r11": -0.53, "r23": -0.31, "r42": -0.37}, "refractive_indices_for_light_polarised": {"at θ = 39° from z and φ = 180° from x": 3.349, "along b": 3.363, "at θ = 51° from z and φ = 0° from x": 3.373}}, "structure": {"cell": {"a": 7.675, "b": 13.308, "c": 7.675, "beta": 109.31}, "sites": [["In", "4a", 0, 0.0856, 0], ["Al", "4a", 0.0003, 0.253, 0.5006], ["Al", "4a", 0.0006, 0.4171, 1.0001], ["Sb", "4a", 0.1111, 0.4177, 0.3686], ["Sb", "4a", 0.1311, 0.2583, 0.8701], ["Sb", "4a", 0.1344, 0.0909, 0.3869]], "relaxed_in": "r²SCAN+rVV10", "starting_structure": "a calculated one from the Alexandria database"}, "ground_state": {"method": "r²SCAN+rVV10", "program": "dft", "energy_above_hull_meV_per_atom": 1, "magnetic_order": "none"}, "notes_on_the_results": {"notes": ["The electrons' response keeps r²SCAN's own gap, which is about 1.4 eV on its k-mesh, though a mesh can miss the band edges. The cell is clamped, as above its acoustic resonances, so the part that a piezoelectric strain adds is left out.", "The product n³r is largest for about the same light and field as r.", "The ratio of n³r to the clamped permittivity along the field is largest for about the same light and field as r."]}, "run_times": {"this_property": ["r²SCAN DFPT Raman tensors and χ⁽²⁾ with their ground state (12 atoms, 3×3×3 k-mesh, 8×8×8 k-mesh for the density and further k-points of its own for the field's response): 35 min on 16 vCPUs (AMD EPYC).", "r²SCAN+rVV10 finite-difference Γ-point phonons with their ground state (12 atoms, 4×4×4 k-mesh): 2.7 min on 16 vCPUs (AMD EPYC).", "r²SCAN DFPT permittivity and Born charges with their ground state (12 atoms, 4×4×4 k-mesh, 6×6×6 k-mesh for the density and further k-points of its own for the field's response): 3.2 min on 16 vCPUs (AMD EPYC).", "Together these used 11 vCPU-hours."]}}